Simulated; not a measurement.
{"formula": "Sr4IrO6", "space_group": "R-3c", "property": "core-level binding energy in X-ray photoemission", "of": {"line": "Sr 3d5/2"}, "method": {"name": "HSE06 without the valence electrons' spin–orbit coupling, with a core electron taken out of one atom in a supercell of 44 atoms, and the valence electrons relaxed (ΔSCF)", "program": "dft", "known_error": "In our tests without moments, this calculation in HSE06 put 15 measured lines of elements past Ti too low by 0.4 to 2.8 eV, so only differences between one element's crystals should be set against measurements."}, "notes": ["The spins were started in the crystal's ferromagnetic order.", "Counted from the valence band's top, an energy tells as much of that top as of the atom's charge, and a spectrum that is counted from the Fermi level would lie higher.", "The sites of Sr are numbered as the structure lists them, and a value without a site is the mean over its atoms.", "The energies are the calculation's own, with no measured line to set their scale. In the supercell, the DFT code's search for a lower state of the electrons was off. Satellites, vibrations and surfaces are left out.", "The remaining notes are on the crystal's structure and ground state.", "The ground state's two gaps alone don't show whether spin–orbit coupling has inverted the bands.", "The magnetic orders were compared without spin–orbit coupling, which is strong on Ir, and can change which is lowest.", "r²SCAN can choose the wrong magnetic order, or give one to a crystal that really has none."], "caution": "The crystal's structure or ground state is in some doubt; see the notes after the results.", "structure": {"cell": {"a": 9.759, "c": 11.85}, "sites": [["Sr", "6a", 0, 0, 0.25], ["Sr", "18e", 0.3659, 0, 0.25], ["Ir", "6b", 0, 0, 0], ["O", "36f", 0.0269, 0.1846, 0.4008]], "relaxed_in": "r²SCAN", "starting_structure": "a measured one from the Crystallography Open Database"}, "values": {"binding_energy_from_the_valence_band_top_eV": 130.68, "binding_energy_from_the_valence_band_top_by_site_eV": {"Sr1": 130.2, "Sr2": 130.84}, "counted_from": "the valence band's top"}, "ground_state": {"method": "r²SCAN", "program": "dft", "energy_above_hull_meV_per_atom": 0, "magnetic_order": "ferromagnetic", "kind_of_order_is_decided_in_this_method": false}, "notes_on_the_results": {"notes": ["The same calculation in plain r²SCAN gives a mean of 132.74 eV. Part of that difference is the core's own, and alike in all of the element's crystals.", "The hole leaves the supercell charged. The DFT code adds 0.39 eV for its periodic images, with the electrons' permittivity of 5.4 to 7.2 that it gives in PBEsol+U.", "The remaining notes are on the crystal's structure and ground state.", "The magnetic order is undecided, since the lowest states are too close to rank with confidence.", "The gap depends on the order: in r²SCAN and on the same k-points, another state, with opposed spins and no net moment, has a gap that is 0.13 eV wider.", "A distortion to a lower symmetry strains the crystal by up to 0.9% and shifts atoms by up to 0.04 Å, which is averaged out in the structure that is given.", "Without a U, the gap in r²SCAN of a compound with moments on an open d shell can be several times too narrow."]}, "run_times": {"this_property": ["HSE06 single point (22 atoms, 32 k-points, spin-polarised): 1.9 min on 16 vCPUs (AMD EPYC).", "PBEsol+U DFPT permittivity and Born charges with their ground state (22 atoms, 96 k-points, 8×8×8 k-mesh for the field's response in a reduced basis, spin-polarised): 5.9 min on 32 vCPUs (AMD EPYC).", "pydefect, image-charge correction: 2 s on 4 vCPUs (Intel Xeon).", "HSE06 ΔSCF core-level binding energy from a ground state and a core-hole run, 2 runs (44 atoms, 16 k-points, spin-polarised): 20 to 30 min each on 32 vCPUs (AMD EPYC).", "r²SCAN single point (22 atoms, 32 k-points, spin-polarised): 25 s on 4 vCPUs (AMD EPYC).", "r²SCAN ΔSCF core-level binding energy from a ground state and a core-hole run, 2 runs (44 atoms, 16 k-points, spin-polarised): 97 s to 2.3 min each on 16 vCPUs (AMD EPYC).", "Together these used 31 vCPU-hours."]}}